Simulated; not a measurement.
{"formula": "CaPd2Zn", "space_group": "R-3m", "property": "orbital make-up of the electronic states", "method": {"name": "r²SCAN, with Löwdin's projections of the states", "program": "our DFT code", "known_error": "In our tests on 61 crystals, our DFT code and VASP agreed within 0.05 eV on a centre and 1 point on a share nine times in ten, but another choice of orbitals often changes a share by 10 to 60% of itself, and typically moves a centre by 0.1 eV, or by 0.3 for an early metal's d and 0.7 for a metal's p."}, "notes": ["Our DFT code projects the states on free atoms' orbitals, made orthogonal by Löwdin's method, and our own script averages over energy, so counts and shares are approximate.", "A shell's centre is the mean energy of the middle 80% of its filled states, over all its element's atoms, and its marks are the means around their 10% and 90% points. Its count includes its share of the bonds, so a formally empty shell has one too.", "In our tests against measurement (in arXiv:1505.05245 and arXiv:2007.11150), r²SCAN put the d states of Zn and Cd 1.6 to 3.2 eV too high.", "Energies are from the Fermi level, and states are counted down to −12 eV, or −17 for Zn 3d. A shell may have gaps between its marks, so its centre is a mean and needn't be a level. Weight in a distant band can pull a mark far out, and the centre too.", "Densities of states are of both spins, and are converged to about 5%, except beside narrow peaks and in dips. Those at the Fermi level are averaged over about 0.1 eV, so beside a steep edge they take in its tail.", "The empty d shell of Ca is projected on for the shares, and not for the counts.", "The d shell of Ca is wide enough to take in part of the neighbours' states, so its weight at the Fermi level can be too high."], "caution": "Some of these results are doubtful; see the notes after them.", "structure": {"cell": {"a": 4.372, "c": 14.18}, "sites": [["Ca", "3a", 0, 0, 0], ["Pd", "6c", 0, 0, 0.2052], ["Zn", "3b", 0, 0, 0.5]], "relaxed_in": "r²SCAN", "starting_structure": "a calculated one from the Alexandria database"}, "values": {"filled_shells": {"Pd 4d": {"electrons_per_atom": 9.6, "centre_eV": -2.92, "lower_mark_eV": -4.3, "upper_mark_eV": -1.7}, "Zn 3d": {"electrons_per_atom": 10.0, "centre_eV": -7.23, "lower_mark_eV": -7.4, "upper_mark_eV": -6.8}}, "states_at_the_fermi_level_per_eV_per_atom": 0.35, "mean_states_per_eV_per_atom_in_ranges_from_the_fermi_level": {"−1.5 to 0 eV": 0.33, "−0.3 to 0 eV": 0.27, "0 to 0.3 eV": 0.38, "0 to 1.5 eV": 0.42}, "shares_at_the_fermi_level_percent": {"Pd 4d": 21, "Ca 3d": 20, "Zn 3d": 1, "the rest": 58}, "states_at_the_fermi_level_per_eV_per_atom_of_its_element": {"Ca 3d": 0.27, "Pd 4d": 0.15, "Zn 3d": 0.01}}, "ground_state": {"method": "r²SCAN", "program": "our DFT code", "energy_above_hull_meV_per_atom": 80, "magnetic_order": "none"}, "notes_on_the_results": {"notes": ["Within 1.5 eV of the Fermi level the density of states, per eV and atom and averaged over about 0.1 eV, is highest (0.83) at the lower end of that range. Within 1.5 eV of the Fermi level it is lowest (0.25) at −0.25 eV.", "The rest of the states lies in shells that aren't named, such as most elements' outer s, or in no orbital, as between the atoms. At the Fermi level it is so large that the named shells are a poor description. Most metals' empty p shells aren't projected on, so their neighbours' counts and shares take in part of that weight."]}, "run_times": {"this_property": ["Our DFT code, r²SCAN single point with density of states, 2 runs (4 atoms, 10×10×10 k-mesh, 18×18×18 k-mesh for the density of states): 35 to 54 s each on 4 vCPUs.", "Of these, the runs added for the analysis of the shells (methods run: r²SCAN) used 3.6 vCPU-minutes.", "Of these, the runs added for the analysis of the Fermi level (methods run: r²SCAN) used 2.3 vCPU-minutes.", "A calculation may also rest on runs that weren't added for it."]}}